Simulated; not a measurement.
{"formula": "ZnTe", "space_group": "F-43m", "property": "point defect", "of": {"defect": "In on Zn's site"}, "method": {"name": "DD-RSH-CAM supercell at one k-point, with the atoms relaxed from where r²SCAN+rVV10 left them after a search in PBEsol, and corrected for its size, with r²SCAN+rVV10's changes of energy in a larger supercell of 128 atoms", "program": "VASP 6.6.1, with our DFT code for the band gap and the permittivities, and pydefect 0.10.1 for the correction", "known_error": "Seventeen donors' levels were 0.19 eV from measured ones on average, but the six deeper than 0.1 eV were 0.4 off and the worst 1.7; those tests had no larger supercell and no relaxation in the hybrid."}, "notes": ["Charges from +1 to −1 were calculated, in a supercell of 54 atoms whose images lie 12.9 Å apart. There, at one mean-value k-point, away from Γ, VASP relaxed ten defect structures with PBEsol, and then, with r²SCAN+rVV10, the best at each charge that the defect held. A relaxation stops, often at its first step in the second functional, once it is predicted to gain under 4 meV more in the first or 8 meV in the second, and that gain is counted. One that runs out of steps may have up to 50 meV left. The size correction (after Kumagai and Oba) uses a static permittivity of 10.3.", "Only the nearest neighbours are listed, so longer bonds may be left out.", "The remaining notes are on the crystal's structure and ground state.", "The gap in r²SCAN+rVV10 is typically 20 to 30% too narrow, by our tests.", "With spin–orbit coupling a gap in r²SCAN+rVV10 is usually too narrow, so it needn't be nearer the real one than the gap without."], "caution": "Some of these results are doubtful; see the notes after them.", "values": {"host_band_gap_eV": 2.8, "stable_charges": [1, -1], "transition_levels": [{"charges": "+1/-1", "above_valence_band_eV": 2.2, "below_conduction_band_eV": 0.6}]}, "structure": {"cell": {"a": 6.082}, "sites": [["Zn", "4a", 0, 0, 0], ["Te", "4c", 0.25, 0.25, 0.25]], "relaxed_in": "r²SCAN+rVV10", "starting_structure": "a measured one from the Crystallography Open Database"}, "ground_state": {"method": "r²SCAN+rVV10", "program": "our DFT code", "energy_above_hull_meV_per_atom": 0, "magnetic_order": "none"}, "notes_on_the_results": {"notes": ["VASP then relaxed the perfect cell and four of the defect's structures in DD-RSH-CAM, on the same lattice but without dispersion forces. The perfect cell's atoms hardly moved. The valence-band top is the perfect cell's highest level, moved by r²SCAN's step from its k-point to the true top, and the gap of 2.8 eV is DD-RSH-CAM's by our DFT code. These values leave out spin–orbit coupling, which narrows the ground state's gap by 0.28 eV. DD-RSH-CAM's share of exact exchange falls from 100% at short range to 13% at long range, which is the inverse of the crystal's electronic permittivity, and is half way between at 0.4 Å.", "With r²SCAN+rVV10, VASP also relaxed the states that are stable or nearly so in a larger supercell, of 128 atoms whose images lie 17.2 Å apart, and corrected them likewise. That changed their energies by −0.01 eV at +1, −0.05 eV at 0 and +0.01 eV at −1. DD-RSH-CAM wasn't run in that cell, and its energies at those charges are given the same changes.", "As the Fermi level rises through the gap, the defect's charge goes from +1 to −1. (+1/−1) lies 2.20 eV above the valence-band top and 0.60 eV below the conduction-band bottom. It takes more than one electron at once (negative U), and there the charge 0 lies 0.14 eV higher.", "Counting from the valence-band top, the study from r²SCAN+rVV10's energies, in HSE06's gap of 2.3 eV, has (+1/0) at 1.88 eV; (0/−1) unsettled at 1.88 eV. That puts (+1/0) 0.45 eV below HSE06's conduction-band bottom. That study's energy at a charge of 0 isn't plain r²SCAN's, whose self-interaction tends to spread a carrier. The trapped electron's energy is taken from its orbital, as calculated in the same structure without that carrier. Not all of that study's levels are settled.", "At a charge of +1, it has 4 Te at 2.76 Å, where Zn had 4 Te at 2.63 Å. At a charge of −1, it has 4 Te at 2.89 to 3.50 Å and 3 Zn at 3.10 Å, where Zn had 4 Te at 2.63 Å, and lies 1.9 Å off the site.", "The defect's own relaxation in DD-RSH-CAM gained 0.01 eV at +1, 0.02 eV at 0 and 0.01 eV at −1. With self-interaction taken out, the study in r²SCAN traps an electron 0.45 eV from the conduction-band bottom, at a charge of 0. Methods can differ by half an eV or more on such a carrier, even on one structure.", "The following capture's numbers are only for information, and aren't settled, since one of its two states isn't counted as stable. At a charge of −1 the defect can capture a hole from the valence-band top, which frees 2.06 eV. The atoms then move, by 17.6 amu^½ Å in mass-weighted distance, and give 0.47 eV to phonons, so the emission peaks at 1.59 eV. Of that relaxation, 0.05 eV is the correction for the cell's size, mostly for the ions' polarisation beyond it. The motion and its forces are only those within the cell. By the forces that set off that motion, the phonons' mean energy is 12 meV, and so the Huang–Rhys factor is 39. That makes the band 0.18 eV wide at half its height in the cold, and 0.37 eV at 300 K. The two states' parabolas cross 1.3 eV up, which is the classical barrier to capture without light. Any error in DD-RSH-CAM's gap passes into these energies. This capture is at the level (0/−1), 2.06 eV above the valence-band top and 0.74 eV below the conduction-band bottom. That isn't among the levels above, since the state at a charge of 0 misses being stable by 0.14 eV where it comes nearest. In that state, with one unpaired electron and 85% of the atoms' spin on one In and three Te, it has 4 Te at 2.84 to 2.89 Å, where Zn had 4 Te at 2.63 Å, and lies 0.3 Å off the site."]}, "run_times": {"this_property": ["Our DFT code, r²SCAN DFPT permittivity and Born charges with their ground state (2 atoms, 7×7×7 k-mesh, 7×7×7 k-mesh for the density and further k-points of its own for the field's response): 11 s on 4 vCPUs (AMD EPYC).", "Our DFT code, RPA@r²SCAN dielectric matrix at one q-point with its ground state (2 atoms, 2×2×2 k-mesh, 505 empty bands, 150 eV screening cutoff): 3 s on 4 vCPUs (AMD EPYC).", "Our DFT code, DD-RSH-CAM single point (2 atoms, 6×6×6 k-mesh): 6 s on 16 vCPUs (AMD EPYC).", "Our DFT code, DD-RSH-CAM's screened stand-in single point with band energies (2 atoms, 6×6×6 k-mesh, bands at 3 k-points): 15 s on 16 vCPUs (AMD EPYC).", "Our DFT code, r²SCAN single point, 2 runs (2 atoms): 4 s (6×6×6 k-mesh) and 5 s (9×9×9 k-mesh) on 4 vCPUs (AMD EPYC).", "Our DFT code, r²SCAN single point with band energies, 3 runs (2 atoms): from 3 s (6×6×6 k-mesh, bands at 9 k-points) to 4 s (6×6×6 k-mesh, bands at 45 k-points) on 4 vCPUs (AMD EPYC), summing to 10 s.", "Our DFT code, HSE06 single point with band energies (2 atoms, 6×6×6 k-mesh, bands at 3 k-points): 14 s on 16 vCPUs (AMD EPYC).", "Our DFT code, r²SCAN DFPT Γ-point phonons, permittivity and Born charges with their ground state (2 atoms, 7×7×7 k-mesh, 7×7×7 k-mesh for the density and further k-points of its own for the field's response): 13 s on 4 vCPUs (AMD EPYC).", "pydefect, finite-size charge corrections, 20 runs: 2 to 4 s each on 4 vCPUs, summing to 52 s.", "Its runs, timed or not, include those on the perfect crystal, and the semilocal search for the defect's structures."]}}